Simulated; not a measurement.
{"formula": "Sr2LaCu2GaO7", "space_group": "Ima2", "property": "surface energy and band edges", "of": {"face": "(3 1 0)", "terminations": ["Ga, with O at 0.25 Å beneath it as cut", "Cu, with Cu at 0.14 Å and Sr at 0.93 Å beneath it as cut"]}, "method": {"name": "r²SCAN on a slab, with HSE06 for the band edges that are marked so", "program": "dft", "known_error": "Magnets with a gap are untested, and on ten faces of other crystals ionisation energies were on average 0.8 eV too low in r²SCAN and 0.4 eV off in HSE06, and up to 1.7 and 1.1 too low."}, "notes": ["The slab was started in the crystal's magnetic order, and no other was tried at the face.", "The band edges given are the crystal's own.", "The surface stress is rough: in our test on one face of a metal, it went from 0.8 to 1.9 N/m with the mesh and the thickness.", "The moments are sizes, for each element's outermost atoms, however deep those lie. Each is within a sphere whose radius is about 0.4 of its atom's shortest bond, so a change in that bond at the face changes the value by that alone.", "The slab's two sides differ, so its energy and stress are their means, and any pair of numbers is in the order of the terminations.", "The slab's atoms weren't shaken in DFT, so any distortion that orders the orbitals at the face may have been missed. In our tests with a U on six faces whose ions have a choice of orbitals, shaking lowered two surface energies, by 12 and 23%.", "The slab is bare and stoichiometric. A learned potential (PET-OMat) chose its cut and starting positions, from which r²SCAN relaxed it, with its middle held. A reconstruction may have been missed.", "The remaining notes are on the crystal's structure and ground state.", "r²SCAN can choose the wrong magnetic order, or give one to a crystal that really has none."], "caution": "Some of these results are doubtful; see the notes after them.", "structure": {"cell": {"a": 23.091, "b": 5.568, "c": 5.45}, "sites": [["Sr", "8c", 0.1532, 0.0179, 0], ["La", "4a", 0, 0, 0.0038], ["Cu", "8c", 0.078, 0.5012, 0.0041], ["Ga", "4b", 0.25, 0.5707, 0.9656], ["O", "4b", 0.25, 0.6263, 0.6219], ["O", "8c", 0.0679, 0.2481, 0.2528], ["O", "8c", 0.071, 0.7502, 0.7547], ["O", "8c", 0.1777, 0.0481, 0.5291]], "relaxed_in": "r²SCAN", "starting_structure": "a calculated one from the Materials Project", "slab": {"atoms": 130, "thickness_A": 22.6, "surface_cell": {"a": 5.45, "b": 14.51, "gamma": 79.2}}}, "values": {"mean_surface_energy_J_per_m2": 1.17, "ionisation_energy_eV": [4.17, 4.6], "electron_affinity_eV": [3.75, 4.18], "ionisation_energy_hse06_eV": [5.08, 5.54], "electron_affinity_hse06_eV": [2.42, 2.89], "work_function_eV": [3.82, 4.24], "mean_tensile_surface_stress_averaged_over_directions_N_per_m": 0.1, "outer_atoms_move_out_from_slab_middle_A": [{"Ga": -0.23}, {"Cu": -0.75}], "moment_within_spheres_of_topmost_atoms_μB": [{"Cu": 0.01}, {"Cu": 0.07}], "their_moment_within_spheres_in_the_crystal_μB": [{"Cu": 0.51}, {"Cu": 0.51}]}, "ground_state": {"method": "r²SCAN", "program": "dft", "energy_above_hull_meV_per_atom": 0, "magnetic_order": "antiferromagnetic"}, "notes_on_the_results": {"notes": ["Relaxing moves O atoms by up to 1.9 Å, so the values are of a face that has rearranged, and may no longer end as it was cut.", "The slab has no gap. That may be because its faces have states of their own or charge passes between them, but also because its d or f electrons have filled other orbitals than in the crystal, so all its values are doubtful.", "HSE06 was run on a mesh that is coarse for a slab with no gap, so its band edges are less sure.", "The cut breaks 9.0 Sr–O (2.47 to 2.79 Å), 6.4 Cu–O (1.96 to 2.32 Å), 5.2 La–O (2.49 to 2.55 Å) and 1.3 Ga–O (1.83 Å) bonds per nm², besides 2.6 Sr–O (3.21 Å) contacts, for the two new faces together.", "Another cut of this face gives 1.19 J/m², as the mean of its two sides.", "The remaining notes are on the crystal's structure and ground state.", "Without a U, the gap in r²SCAN of a compound with moments on an open d shell can be several times too narrow."]}, "run_times": {"this_property": ["The learned potential PET-OMat, first guess at the structure, which DFT may not use (26 atoms): 16 s on 4 vCPUs (Intel Xeon).", "The learned potential PET-OMat, screening and relaxations of candidate slabs, 5 runs: from 70 s (at most 96 atoms, 1 face) to 4.3 min (at most 200 atoms, 6 faces) on 16 vCPUs, summing to 12 min.", "r²SCAN single point, 24 runs (spin-polarised): from 43 s (26 atoms, 96 k-points) to 16 min (130 atoms, 12 k-points, cell with vacuum) on 16 vCPUs, summing to 2.4 h.", "r²SCAN single point, 7 runs (spin-polarised, cell with vacuum): from 12 min (130 atoms, 40 k-points) to 45 min (156 atoms, 28 k-points) on 32 vCPUs, summing to 2.4 h.", "r²SCAN single point (26 atoms, 9 k-points, spin-polarised, cell with vacuum): 37 s on 4 vCPUs (AMD EPYC).", "r²SCAN relaxation in a fixed cell, 8 runs (spin-polarised, cell with vacuum): from 40 s (26 atoms, 20 k-points, 5 steps) to 13 min (104 atoms, 15 k-points, 5 steps) on 16 vCPUs (AMD EPYC), summing to 38 min.", "r²SCAN relaxation in a fixed cell, 3 runs (spin-polarised, cell with vacuum): from 10 min (130 atoms, 21 k-points, 6 steps) to 19 min (156 atoms, 15 k-points, 7 steps) on 32 vCPUs (AMD EPYC), summing to 41 min.", "HSE06 single point with band energies (26 atoms, 25 k-points, bands at 5 k-points, spin-polarised): 2.6 min on 16 vCPUs (AMD EPYC).", "r²SCAN single point with band energies (26 atoms, 25 k-points, bands at 1 k-point, spin-polarised): 56 s on 4 vCPUs (AMD EPYC).", "r²SCAN single point with band energies, 2 runs (spin-polarised): 27 s (26 atoms, 64 k-points, bands at 1 k-point) and 3.4 min (52 atoms, 36 k-points, bands at 38 k-points, cell with vacuum) on 16 vCPUs (AMD EPYC).", "HSE06 single point (104 atoms, 6 k-points, spin-polarised, cell with vacuum): 24 min on 32 vCPUs (Intel Xeon).", "HSE06 single point, 3 runs (spin-polarised, cell with vacuum): from 2.1 min (26 atoms, 9 k-points) to 31 min (78 atoms, 8 k-points) on 16 vCPUs (AMD EPYC), summing to 63 min.", "Together these used 182 vCPU-hours.", "These runs were for 7 cuts of its faces together."]}}